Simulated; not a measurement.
{"formula": "ScNpMoO6", "space_group": "P4_2nm", "property": "magnetic ground state among collinear orders", "method": {"name": "r²SCAN", "program": "dft", "known_error": "On compounds of Ce, Yb and the actinides in our tests, it told rightly whether a magnet has a net moment or is an antiferromagnet in 29 of 41, and gave moments to 30 of 43 that have no magnetic order."}, "notes": ["The moments are spins alone, and a site's is that within a sphere whose radius is about 0.4 of its atom's shortest bond. That holds only a third to three quarters of a 4d or 5d ion's spin.", "A label such as O1 counts that element's sites, in the structure's order.", "The values with spin–orbit coupling rest on a further run, with no atom moved and the spins started along c. All the others leave it out. A small change in an actinide's spin doesn't show that the coupling matters little.", "A partly filled 5f shell has several states in r²SCAN, and a calculation can end in one that is up to 0.1 eV per atom above the lowest, with another gap and another ranking of the magnetic orders.", "The moments on neptunium are the spins alone, without the orbital moment, which opposes the spin and is usually as large or larger. The real moments on neptunium, and their order, may be quite different, or they may vanish.", "r²SCAN puts the filled 5f levels of neptunium too high and the empty ones too low, so the real gap may be much wider than r²SCAN's, as it was by 1.5 to 2 eV in our tests of three dioxides."], "caution": "Some of these results are doubtful; see the notes after them.", "values": {"magnetic_order": "ferromagnetic", "kind_of_order_is_decided_in_this_method": true, "net_moment_μB_per_formula_unit": 4.0, "magnetisation_T": 0.4, "site_moments_μB": {"Np": 2.57, "Mo": 0.54, "O1": -0.03}, "with_spin_orbit": {"sizes_of_spin_moments_μB": {"Np": 2.42, "Mo": 0.55}, "net_spin_moment_μB_per_formula_unit": 3.87}, "without_it_on_the_same_k_points": {"sizes_of_spin_moments_μB": {"Np": 2.57, "Mo": 0.54}, "net_spin_moment_μB_per_formula_unit": 4.0}, "list_of_orders_from_another_structure_or_filling": [{"order": "parallel spins (0.7 μB on Mo)", "energy_meV_per_magnetic_atom": 0}, {"order": "spins opposed in none of the Mo–Np pairs at 3.20 Å, 1/4 at 3.81 Å and half of the Np–Np pairs at 4.87 Å", "energy_meV_per_magnetic_atom": 14.4}, {"order": "spins opposed in none of the Mo–Np pairs at 3.20 Å, half at 3.81 Å and all of the Np–Np pairs at 4.87 Å", "energy_meV_per_magnetic_atom": 17.9}, {"order": "spins opposed in all of the Mo–Np pairs at 3.20 Å, none at 3.81 Å and none of the Np–Np pairs at 4.87 Å", "energy_meV_per_magnetic_atom": 39}, {"order": "Mo opposed to Np (spins opposed in all of the Mo–Np pairs at 3.20 Å, all at 3.81 Å and none of the Np–Np pairs at 4.87 Å) (0.4 μB on Mo)", "energy_meV_per_magnetic_atom": 84}]}, "structure": {"cell": {"a": 4.845, "c": 9.84}, "sites": [["Sc", "2a", 0, 0, 0], ["Np", "2a", 0, 0, 0.3378], ["Mo", "2a", 0, 0, 0.6692], ["O", "4c", 0.2194, 0.2194, 0.1627], ["O", "4c", 0.1959, 0.1959, 0.5188], ["O", "4c", 0.1823, 0.1823, 0.8304]], "relaxed_in": "r²SCAN", "starting_structure": "a calculated one from the Alexandria database"}, "ground_state": {"method": "r²SCAN", "program": "dft", "energy_above_hull_meV_per_atom": 99}, "notes_on_the_results": {"notes": ["By their coarse meshes of k-points, the list's energies can be several meV off.", "The runs in the list of orders had another structure, spin state or filling of the orbitals than the ground state, so their energies don't measure the coupling of its spins.", "This is the lowest state found from 14 collinear starts. The list's distances and energies, per Np or Mo atom, are from rougher runs with fewer k-points, on the structure to which parallel spins first relaxed. With the two compared states relaxed and with the full k-points, the best other state of short period (spins opposed in none of the Mo–Np pairs at 3.20 Å, half at 3.81 Å and half of Np–Np at 4.87 Å) lies 17.0 meV per Np or Mo atom higher. An order that turns over less often, as with two layers up and two down, or unevenly, as with one spin in four, lies closer to parallel spins, at +14.4 meV per Np or Mo atom in the rougher runs, but isn't counted as the best other state. The list leaves out further states, from +27 up.", "Parallel spins gain 201 meV per Np or Mo atom in another structure, to which an opposed order led, and the comparison allows for that. Much of that gain may come from another filling of the f orbitals, and not from the atoms' moves."]}}